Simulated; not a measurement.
{"formula": "Ca5SiO4(AsO4)2", "space_group": "P2_12_12_1", "property": "spin–orbit splittings at the band edges", "method": {"name": "r²SCAN with spin–orbit coupling", "program": "dft", "known_error": "In our tests on 11 semiconductors with no atom heavier than tellurium, r²SCAN's split-off energies were typically 5% under the measured ones (in Carrier and Wei, arXiv:cond-mat/0403409), while its gaps are usually too narrow, and its spin splittings have had only one test against measurement (Sakano et al., arXiv:1205.3005)."}, "notes": ["The bands, and so the gap, were made self-consistent with spin–orbit coupling, with no atom moved.", "Coordinates of k are in the reciprocal axes of the conventional cell.", "The remaining notes are on the crystal's structure and ground state.", "The gap in r²SCAN is typically 20 to 30% too narrow, by our tests."], "structure": {"cell": {"a": 6.807, "b": 10.293, "c": 15.708}, "sites": [["Ca", "4a", 0.0765, 0.1568, 0.3573], ["Ca", "4a", 0.0949, 0.172, 0.6485], ["Ca", "4a", 0.1129, 0.5683, 0.3373], ["Ca", "4a", 0.1225, 0.5646, 0.6557], ["Ca", "4a", 0.2044, 0.191, 0.9955], ["Si", "4a", 0.1006, 0.8647, 0.3229], ["As", "4a", 0.1049, 0.8739, 0.6788], ["As", "4a", 0.2232, 0.5788, 0.9957], ["O", "4a", 0.0235, 0.0916, 0.506], ["O", "4a", 0.0205, 0.7723, 0.4007], ["O", "4a", 0.0346, 0.7763, 0.5979], ["O", "4a", 0.0622, 0.4729, 0.2054], ["O", "4a", 0.069, 0.4831, 0.7941], ["O", "4a", 0.1567, 0.765, 0.2451], ["O", "4a", 0.1595, 0.7738, 0.7604], ["O", "4a", 0.1841, 0.5745, 0.4971], ["O", "4a", 0.1883, 0.3525, 0.4067], ["O", "4a", 0.2057, 0.3571, 0.5901], ["O", "4a", 0.2138, 0.0513, 0.8612], ["O", "4a", 0.2132, 0.0327, 0.1393]], "relaxed_in": "r²SCAN", "starting_structure": "a guess, made by putting other elements into another crystal's structure, and relaxing or resizing it with learned potentials"}, "values": {"r²SCAN_gap_without_the_coupling_eV": 4.48, "r²SCAN_gap_with_the_coupling_eV": 4.47, "valence_top_at": "zone-boundary point k = (0, 0.5, 0)", "conduction_bottom_at": "Γ", "valence_spin_splitting_meV": 0, "valence_spin_splitting_coefficient_α_eV_Å": "under 0.05", "conduction_spin_splitting_meV": 0, "conduction_spin_splitting_coefficient_α_eV_Å": "under 0.05"}, "ground_state": {"method": "r²SCAN", "program": "dft", "energy_above_hull_meV_per_atom": 0, "magnetic_order": "none"}, "notes_on_the_results": {"notes": ["Without the coupling, neither edge is a threefold level that lies clear of the other bands, so no split-off energy is given.", "Spins at the valence edge: the band's two branches lie within 1 meV of each other. Near the zone-boundary point k = (0, 0.5, 0) they have no splitting that is linear in k, or one with a coefficient under 0.05 eV Å. The fit gives about 0.006, which is too small to be resolved here.", "Spins at the conduction edge: the band's two branches lie within 1 meV of each other. Near Γ they have no splitting that is linear in k, or one with a coefficient under 0.05 eV Å."]}, "run_times": {"this_property": ["r²SCAN+SOC single point with band energies (80 atoms, 12 k-points, with a search for the band edges over many further k-points): 26 min on 16 vCPUs (Intel Xeon)."]}}